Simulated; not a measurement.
{"subject": "A step of wet etching: the Si–O bond of SiF₂–O in the ring SiF₂O(SiH₂O), attacked in water by H₃PO₄, with 3 further water molecules", "context": "The cluster is a free molecule that stands for one site of strained SiO₂, with no lattice to hold it. The etchant is met in hot phosphoric acid. Clusters and etchants are crossed systematically, so this needn't be a workable etch, and one step's rate isn't a film's etch rate.", "cluster_smiles": "F[Si:1]1(F)O[SiH2][O:2]1", "etchant_smiles": "[OH:3]P(O)(O)=O", "numbered_atoms": "1 is the centre, 2 leaves it, and 3 or an atom like it attacks. Protons on N, O, S and halogens are free to move, so the names are of the starting forms.", "total_charge": 0, "method": {"search": "A learned potential (OrbMol-v2), with a correction for the solvent that we fitted to DFT, searched at random for the complexes, intermediates and saddles, with protons passing directly or by way of the other molecules. It kept only paths on which the named etchant breaks the named bond, though a water may bind the centre too, and which leave the cluster's other bonds whole. So an attack by another of the molecules, on another bond or on a capping group may be faster. Most of that search ran on a quicker network that we taught to copy the potential, which then refined the lowest. All structures are closed shells, so no path by way of radicals, or of the solid's own electrons and holes, was searched.", "structures_and_vibrations": "B3LYP-D4 in PySCF, in a C-PCM continuum of water with SMD's radii (but at least 2 Å for metals), then converged the lowest candidates, followed each saddle downhill to both its ends by relaxations in short steps, and gave the vibrations, by differences of its forces. Its basis is def2-SVP on H to F, and def2-TZVP on heavier atoms without the main groups' f functions, with diffuse functions on N, chalcogens and halogens. Every structure, vibration and energy here is from DFT or beyond. ", "energies": "Final energies are single points by PySCF, in the def2-TZVPD basis with density fitting, in SMD's continuum of water at 25 °C, with SMD18's radii for Br and I and at least 2 Å for each metal. Elements past Kr have def2's scalar-relativistic core potentials, and there is no other relativity, no spin–orbit coupling and no counterpoise correction. The second continuum is C-PCM, with 1.2 times the van der Waals radii (1.32 Å for H, and at least 2.4 Å for metals) and no surface tensions. The values in a vacuum are on the same structures. There most ions with two or more negative charges don't bind their last electrons, which only the basis holds in. CCSD(T) is a composite estimate of its basis limit in a vacuum, with ωB97M-V's solvation energy added: Hartree–Fock in quadruple zeta, MP2's correlation extrapolated from triple and quadruple zeta (both by PySCF), and Psi4's DLPNO-CCSD(T) less its local MP2 in triple zeta, with its normal cut-offs, but for a tight one on pairs and looser ones on triples. The bases are jun-cc-pV(n+d)Z for H, B to F and Al to Cl, cc-pwCVnZ for the d block, and aug-cc-pwCVnZ less its highest diffuse shell for the heavier p block, with core potentials from Cu on. The d block's outer cores and the heavier p block's d shells are correlated, and other cores are frozen. On 14 small reactions of ours, the local approximation was 0.014 eV (0.6% of their mean size) from canonical CCSD(T) on average, and at most 0.04 eV (3%), and bound every complex a little too weakly.", "charges_and_bond_orders": "Charges, Wiberg's bond orders (both in intrinsic atomic orbitals) and frontier levels are ωB97M-V's in SMD. Atoms are numbered by their lines in that point's own structure, and angles are in degrees.", "free_energies": "A free energy adds to each method's energy the zero-point and thermal terms of a rigid rotor and harmonic oscillator, with Grimme's free-rotor entropy for soft modes, at 1 mol/L. Each state is the lowest arrangement that was found for it, with no symmetry number or entropy of conformers, so values are for one bond. Changes of conformer and of hydrogen bonds, the moves of protons away from an intermediate's centre or within the reactants' and products' complexes, and a metal's uptake of water are all taken to be fast.", "barriers_and_rates": "The barrier is the largest rise in free energy along the path, from the separate reactants, their complex, or any intermediate that is reached before that rise's top. B3LYP-D4, with estimated thermal terms, judges which minima off the path are so reached. But where such a minimum seemed deep enough to raise the barrier, and its way in lay within about 30 kJ/mol of that top, ωB97M-V at 25 °C settles it for all methods. Every method's barrier is along the path that is lowest by ωB97M-V, which needn't be its own lowest. Rates are Eyring's, with no tunnelling or recrossing. The continuum is that of pure water at 25 °C at every temperature, which is a rough stand-in for a hot or concentrated bath, and its own entropy is counted in the energy. Bringing molecules together costs a gas's entropy here, so a barrier from the separate reactants probably grows too fast with temperature, by roughly 15 kJ/mol in 100 K, and these rates give no reliable activation energy."}, "known_errors": "These calculations missed their check against measurements, in every method. On 31 measured rates of molecules in water, ωB97M-V's barriers are 13 kJ/mol (17%) off on average, which is over a hundredfold in rate. It orders 49 of 53 clearly different pairs of molecules' rates rightly, but its differences are about as far off as the measured ones are large. Against 19 etch rates of Si, Ge and their compounds, each taken as one site's barrier, it's 27 kJ/mol (30%) off, and orders only 16 of 21 clear pairs rightly, so it doesn't predict selectivities. Its 22 activation energies are 30 kJ/mol (51%) too low on average. No molecule tested an oxidation, fluoride's attack on Si, or any bond of Si or Ge but Si–O, and nothing tested HfO₂, ZrO₂, a low-k film or any III–V compound but AlN. For Si–O bonds, ωB97M-V's barriers are 13 kJ/mol (19%) too high on average for four methylsiloxanes with H₃O⁺ and OH⁻, but 30 (30%) too low against six etch rates of silica. In our own tests, three new searches in place of the one, with an earlier and less thorough way of following them up, moved 102 barriers by 4 kJ/mol (6%) on average, 13 of them by over 10, and by at most 26. Converging and vibrating the structures again in a triple-zeta basis on every atom moved 21 smaller cases' barriers by 1.2 kJ/mol (1.4%) on average, and by at most 4. The forces leave out the grid's response. Adding it, on a finer grid, moved 34 structures' free energies by 0.3 kJ/mol on average (0.4% of a typical barrier), and by at most 3.", "separate_reactants": {"about": "The zero of every level is the cluster alone at 1 mol/L, and the etchant together with its waters at 1 mol/L, each in the continuum.", "cluster": {"centre": "Si2", "centre's_charge": 2.08, "centre's_neighbours": [{"atoms": "Si2–O6", "group": "O(Si), which leaves", "length_ang": 1.643, "bond_order": 0.72, "charge": -1.04, "hydrogen_bonds_accepted": 0}, {"atoms": "Si2–F1", "group": "F", "length_ang": 1.581, "bond_order": 0.68, "charge": -0.55, "hydrogen_bonds_accepted": 0, "angle_from_the_leaving_atom": 115}, {"atoms": "Si2–F3", "group": "F", "length_ang": 1.581, "bond_order": 0.68, "charge": -0.55, "hydrogen_bonds_accepted": 0, "angle_from_the_leaving_atom": 115}, {"atoms": "Si2–O4", "group": "O(Si)", "length_ang": 1.643, "bond_order": 0.72, "charge": -1.04, "hydrogen_bonds_accepted": 0, "angle_from_the_leaving_atom": 91}], "highest_filled_eV": -11.884, "lowest_empty_eV": 0.687}, "etchant_with_its_waters": {"molecules": "H₃PO₄ + 3 H₂O", "highest_filled_eV": -11.023, "imaginary_modes_counted_as_real_per_cm": ["14i"]}}, "mechanism": "associative: the centre takes a new group, and the bond breaks afterwards", "lowest_path_found": [{"point": "the reactants' complex", "molecules": "Si₂H₂O₂F₂ + H₃PO₄ + 3 H₂O", "free_energy_at_25_C_kJ_per_mol": {"ωB97M-V": 22.3, "PBE0-D3(BJ)": 22.2, "r²SCAN-D4": 17.3, "LC-ωPBE-D3(BJ)": 23.8, "ωB97M-V in C-PCM": 20.2}, "energy_without_thermal_terms_by_ωB97M-V_kJ_per_mol": -29.6, "centre": "Si2", "centre's_charge": 2.03, "centre's_neighbours": [{"atoms": "Si2–O6", "group": "O(Si), which leaves", "length_ang": 1.656, "bond_order": 0.7, "charge": -1.01, "hydrogen_bonds_accepted": 1}, {"atoms": "Si2–F1", "group": "F", "length_ang": 1.58, "bond_order": 0.67, "charge": -0.55, "hydrogen_bonds_accepted": 0, "angle_from_the_leaving_atom": 120}, {"atoms": "Si2–F3", "group": "F", "length_ang": 1.581, "bond_order": 0.67, "charge": -0.55, "hydrogen_bonds_accepted": 0, "angle_from_the_leaving_atom": 118}, {"atoms": "Si2–O4", "group": "O(Si)", "length_ang": 1.662, "bond_order": 0.7, "charge": -1.04, "hydrogen_bonds_accepted": 0, "angle_from_the_leaving_atom": 89}], "imaginary_modes_counted_as_real_per_cm": ["3i"]}, {"point": "held point 1", "what": "No clearly lower saddle was found for this part, in which Si2–O13 forms. So B3LYP-D4 held that bond at a series of lengths, and relaxed each structure from its neighbour, starting from an arrangement that the learned potential had searched for. This is that scan's highest point.", "scan's_lengths_ang": [1.93, 2.08, 2.24, 2.4, 2.56, 2.72, 2.88, 3.04, 3.21, 3.37], "scan's_B3LYP-D4_energies_above_a_minimum_with_the_bond_whole_kJ_per_mol": [17.6, 19.5, 24.5, 29.1, 32.6, 35.5, 38.3, 40.9, 43.4, 45.0], "free_energy_at_25_C_kJ_per_mol": {"ωB97M-V": 33.7, "PBE0-D3(BJ)": 32.9, "r²SCAN-D4": 30.3, "LC-ωPBE-D3(BJ)": 35.4, "ωB97M-V in C-PCM": 35.0}, "energy_without_thermal_terms_by_ωB97M-V_kJ_per_mol": -26.9, "centre": "Si2", "centre's_charge": 2.06, "centre's_neighbours": [{"atoms": "Si2–O6", "group": "O(Si), which leaves", "length_ang": 1.65, "bond_order": 0.7, "charge": -1.0, "hydrogen_bonds_accepted": 1}, {"atoms": "Si2–F1", "group": "F", "length_ang": 1.576, "bond_order": 0.68, "charge": -0.55, "hydrogen_bonds_accepted": 0, "angle_from_the_leaving_atom": 118}, {"atoms": "Si2–F3", "group": "F", "length_ang": 1.58, "bond_order": 0.68, "charge": -0.55, "hydrogen_bonds_accepted": 0, "angle_from_the_leaving_atom": 114}, {"atoms": "Si2–O4", "group": "O(Si)", "length_ang": 1.643, "bond_order": 0.72, "charge": -1.03, "hydrogen_bonds_accepted": 0, "angle_from_the_leaving_atom": 90}, {"atoms": "Si2–O13", "group": "OH₂", "length_ang": 3.367, "bond_order": 0, "charge": -0.75, "hydrogen_bonds_accepted": 1, "angle_from_the_leaving_atom": 74}]}, {"point": "intermediate 1", "what": "an adduct", "molecules": "Si₂H₄O₃F₂ + H₃PO₄ + 2 H₂O", "free_energy_at_25_C_kJ_per_mol": {"ωB97M-V": -9.4, "PBE0-D3(BJ)": -13.8, "r²SCAN-D4": -17.6, "LC-ωPBE-D3(BJ)": -12.4, "ωB97M-V in C-PCM": -8.1}, "energy_without_thermal_terms_by_ωB97M-V_kJ_per_mol": -73.5, "centre": "Si2", "centre's_charge": 1.98, "centre's_neighbours": [{"atoms": "Si2–O6", "group": "O(Si), which leaves", "length_ang": 1.703, "bond_order": 0.65, "charge": -1.02, "hydrogen_bonds_accepted": 1}, {"atoms": "Si2–F1", "group": "F", "length_ang": 1.623, "bond_order": 0.61, "charge": -0.59, "hydrogen_bonds_accepted": 0, "angle_from_the_leaving_atom": 122}, {"atoms": "Si2–F3", "group": "F", "length_ang": 1.62, "bond_order": 0.61, "charge": -0.59, "hydrogen_bonds_accepted": 0, "angle_from_the_leaving_atom": 122}, {"atoms": "Si2–O4", "group": "O(Si)", "length_ang": 1.76, "bond_order": 0.58, "charge": -1.06, "hydrogen_bonds_accepted": 0, "angle_from_the_leaving_atom": 84}, {"atoms": "Si2–O13", "group": "OH₂", "length_ang": 1.816, "bond_order": 0.47, "charge": -0.71, "hydrogen_bonds_accepted": 0, "angle_from_the_leaving_atom": 91}]}, {"point": "saddle 1", "what": "Between the two ends of its descents, H17 moves from O7 to O13 and H25 moves from O14 to O11.", "unstable_mode_per_cm": "521i", "that_mode_mostly_changes": ["O11–H25", "O14–H25"], "free_energy_at_25_C_kJ_per_mol": {"ωB97M-V": -3.4, "PBE0-D3(BJ)": -14.2, "r²SCAN-D4": -20.8, "LC-ωPBE-D3(BJ)": -12.0, "ωB97M-V in C-PCM": 1.3}, "energy_without_thermal_terms_by_ωB97M-V_kJ_per_mol": -53.6, "centre": "Si2", "centre's_charge": 1.97, "centre's_neighbours": [{"atoms": "Si2–O6", "group": "O(Si), which leaves", "length_ang": 1.761, "bond_order": 0.58, "charge": -1.06, "hydrogen_bonds_accepted": 0}, {"atoms": "Si2–F1", "group": "F", "length_ang": 1.635, "bond_order": 0.58, "charge": -0.58, "hydrogen_bonds_accepted": 1, "angle_from_the_leaving_atom": 95}, {"atoms": "Si2–F3", "group": "F", "length_ang": 1.627, "bond_order": 0.61, "charge": -0.59, "hydrogen_bonds_accepted": 0, "angle_from_the_leaving_atom": 93}, {"atoms": "Si2–O4", "group": "O(Si)", "length_ang": 1.715, "bond_order": 0.62, "charge": -0.99, "hydrogen_bonds_accepted": 1, "angle_from_the_leaving_atom": 83}, {"atoms": "Si2–O14", "group": "OH₂", "length_ang": 1.777, "bond_order": 0.52, "charge": -0.77, "hydrogen_bonds_accepted": 0, "angle_from_the_leaving_atom": 171}], "other_changing_bonds": [{"atoms": "O7–H17", "length_ang": 1.334, "bond_order": 0.3}, {"atoms": "O11–H25", "length_ang": 1.223, "bond_order": 0.4}, {"atoms": "O13–H17", "length_ang": 1.101, "bond_order": 0.52}, {"atoms": "O14–H25", "length_ang": 1.183, "bond_order": 0.43}]}, {"point": "intermediate 2", "what": "an adduct", "molecules": "Si₂H₃O₃F₂⁻ + H₃PO₄ + H₃O⁺ + H₂O", "free_energy_at_25_C_kJ_per_mol": {"ωB97M-V": -25.2, "PBE0-D3(BJ)": -32.1, "r²SCAN-D4": -38.0, "LC-ωPBE-D3(BJ)": -31.0, "ωB97M-V in C-PCM": -24.0}, "energy_without_thermal_terms_by_ωB97M-V_kJ_per_mol": -85.5, "centre": "Si2", "centre's_charge": 1.97, "centre's_neighbours": [{"atoms": "Si2–O6", "group": "O(Si), which leaves", "length_ang": 1.692, "bond_order": 0.67, "charge": -1.04, "hydrogen_bonds_accepted": 0}, {"atoms": "Si2–F1", "group": "F", "length_ang": 1.643, "bond_order": 0.57, "charge": -0.57, "hydrogen_bonds_accepted": 1, "angle_from_the_leaving_atom": 121}, {"atoms": "Si2–F3", "group": "F", "length_ang": 1.666, "bond_order": 0.55, "charge": -0.62, "hydrogen_bonds_accepted": 0, "angle_from_the_leaving_atom": 93}, {"atoms": "Si2–O4", "group": "O(Si)", "length_ang": 1.856, "bond_order": 0.45, "charge": -0.98, "hydrogen_bonds_accepted": 1, "angle_from_the_leaving_atom": 81}, {"atoms": "Si2–O14", "group": "OH", "length_ang": 1.668, "bond_order": 0.68, "charge": -0.85, "hydrogen_bonds_accepted": 1, "angle_from_the_leaving_atom": 123}]}, {"point": "saddle 2", "what": "Between the two ends of its descents, Si2–O11 forms and H24 moves from O14 to O13.", "unstable_mode_per_cm": "91i", "that_mode_mostly_changes": ["Si2–O11"], "free_energy_at_25_C_kJ_per_mol": {"ωB97M-V": 17.1, "PBE0-D3(BJ)": 19.5, "r²SCAN-D4": 9.7, "LC-ωPBE-D3(BJ)": 14.8, "ωB97M-V in C-PCM": 21.8}, "energy_without_thermal_terms_by_ωB97M-V_kJ_per_mol": -45.9, "centre": "Si2", "centre's_charge": 1.96, "centre's_neighbours": [{"atoms": "Si2–O6", "group": "O(Si), which leaves", "length_ang": 1.786, "bond_order": 0.51, "charge": -1.01, "hydrogen_bonds_accepted": 1}, {"atoms": "Si2–F1", "group": "F", "length_ang": 1.652, "bond_order": 0.57, "charge": -0.61, "hydrogen_bonds_accepted": 0, "angle_from_the_leaving_atom": 173}, {"atoms": "Si2–F3", "group": "F", "length_ang": 1.64, "bond_order": 0.59, "charge": -0.59, "hydrogen_bonds_accepted": 0, "angle_from_the_leaving_atom": 92}, {"atoms": "Si2–O4", "group": "O(Si)", "length_ang": 1.698, "bond_order": 0.64, "charge": -1.06, "hydrogen_bonds_accepted": 0, "angle_from_the_leaving_atom": 84}, {"atoms": "Si2–O11", "group": "O(P)", "length_ang": 2.684, "bond_order": 0.1, "charge": -1.04, "hydrogen_bonds_accepted": 0, "angle_from_the_leaving_atom": 83}, {"atoms": "Si2–O13", "group": "OH₂", "length_ang": 1.767, "bond_order": 0.51, "charge": -0.71, "hydrogen_bonds_accepted": 0, "angle_from_the_leaving_atom": 87}], "other_changing_bonds": [{"atoms": "O13–H24", "length_ang": 1.086, "bond_order": 0.54}, {"atoms": "O14–H24", "length_ang": 1.373, "bond_order": 0.28}]}, {"point": "intermediate 3", "what": "an adduct", "molecules": "Si₂H₆PO₇F₂⁻ + H₃O⁺ + H₂O", "free_energy_at_25_C_kJ_per_mol": {"ωB97M-V": -17.0, "PBE0-D3(BJ)": -15.7, "r²SCAN-D4": -24.9, "LC-ωPBE-D3(BJ)": -23.6, "ωB97M-V in C-PCM": -12.5}, "energy_without_thermal_terms_by_ωB97M-V_kJ_per_mol": -87.6, "centre": "Si2", "centre's_charge": 1.91, "centre's_neighbours": [{"atoms": "Si2–O6", "group": "O(Si), which leaves", "length_ang": 1.822, "bond_order": 0.48, "charge": -0.98, "hydrogen_bonds_accepted": 1}, {"atoms": "Si2–F1", "group": "F", "length_ang": 1.66, "bond_order": 0.55, "charge": -0.62, "hydrogen_bonds_accepted": 0, "angle_from_the_leaving_atom": 170}, {"atoms": "Si2–F3", "group": "F", "length_ang": 1.662, "bond_order": 0.55, "charge": -0.62, "hydrogen_bonds_accepted": 0, "angle_from_the_leaving_atom": 91}, {"atoms": "Si2–O4", "group": "O(Si)", "length_ang": 1.771, "bond_order": 0.54, "charge": -1.03, "hydrogen_bonds_accepted": 1, "angle_from_the_leaving_atom": 81}, {"atoms": "Si2–O9", "group": "O(P)", "length_ang": 1.742, "bond_order": 0.54, "charge": -0.96, "hydrogen_bonds_accepted": 0, "angle_from_the_leaving_atom": 96}, {"atoms": "Si2–O13", "group": "OH₂", "length_ang": 2.031, "bond_order": 0.31, "charge": -0.67, "hydrogen_bonds_accepted": 0, "angle_from_the_leaving_atom": 86}]}, {"point": "saddle 3", "what": "Between the two ends of its descents, H19 moves from O12 to O6.", "unstable_mode_per_cm": "434i", "that_mode_mostly_changes": ["O6–H19", "O12–H19"], "free_energy_at_25_C_kJ_per_mol": {"ωB97M-V": -20.6, "PBE0-D3(BJ)": -19.7, "r²SCAN-D4": -29.0, "LC-ωPBE-D3(BJ)": -27.7, "ωB97M-V in C-PCM": -17.8}, "energy_without_thermal_terms_by_ωB97M-V_kJ_per_mol": -86.1, "note": "By ωB97M-V, with the thermal terms, it lies under a neighbouring minimum, and so is no barrier from that side.", "centre": "Si2", "centre's_charge": 1.92, "centre's_neighbours": [{"atoms": "Si2–O6", "group": "O(Si), which leaves", "length_ang": 1.855, "bond_order": 0.45, "charge": -0.93, "hydrogen_bonds_accepted": 1}, {"atoms": "Si2–F1", "group": "F", "length_ang": 1.656, "bond_order": 0.55, "charge": -0.62, "hydrogen_bonds_accepted": 0, "angle_from_the_leaving_atom": 171}, {"atoms": "Si2–F3", "group": "F", "length_ang": 1.659, "bond_order": 0.55, "charge": -0.62, "hydrogen_bonds_accepted": 0, "angle_from_the_leaving_atom": 90}, {"atoms": "Si2–O4", "group": "O(Si)", "length_ang": 1.763, "bond_order": 0.55, "charge": -1.03, "hydrogen_bonds_accepted": 1, "angle_from_the_leaving_atom": 80}, {"atoms": "Si2–O9", "group": "O(P)", "length_ang": 1.736, "bond_order": 0.55, "charge": -0.96, "hydrogen_bonds_accepted": 0, "angle_from_the_leaving_atom": 95}, {"atoms": "Si2–O13", "group": "OH₂", "length_ang": 2.009, "bond_order": 0.33, "charge": -0.67, "hydrogen_bonds_accepted": 0, "angle_from_the_leaving_atom": 86}], "other_changing_bonds": [{"atoms": "O6–H19", "length_ang": 1.23, "bond_order": 0.39}, {"atoms": "O12–H19", "length_ang": 1.181, "bond_order": 0.44}]}, {"point": "intermediate 4", "what": "an adduct", "molecules": "Si₂H₇PO₇F₂ + 2 H₂O", "free_energy_at_25_C_kJ_per_mol": {"ωB97M-V": -22.1, "PBE0-D3(BJ)": -17.9, "r²SCAN-D4": -25.7, "LC-ωPBE-D3(BJ)": -27.0, "ωB97M-V in C-PCM": -20.9}, "energy_without_thermal_terms_by_ωB97M-V_kJ_per_mol": -91.4, "centre": "Si2", "centre's_charge": 1.93, "centre's_neighbours": [{"atoms": "Si2–O6", "group": "OH(Si), which leaves", "length_ang": 1.924, "bond_order": 0.38, "charge": -0.87, "hydrogen_bonds_accepted": 0}, {"atoms": "Si2–F1", "group": "F", "length_ang": 1.647, "bond_order": 0.56, "charge": -0.62, "hydrogen_bonds_accepted": 0, "angle_from_the_leaving_atom": 171}, {"atoms": "Si2–F3", "group": "F", "length_ang": 1.652, "bond_order": 0.56, "charge": -0.61, "hydrogen_bonds_accepted": 0, "angle_from_the_leaving_atom": 89}, {"atoms": "Si2–O4", "group": "O(Si)", "length_ang": 1.75, "bond_order": 0.56, "charge": -1.03, "hydrogen_bonds_accepted": 1, "angle_from_the_leaving_atom": 78}, {"atoms": "Si2–O9", "group": "O(P)", "length_ang": 1.723, "bond_order": 0.56, "charge": -0.96, "hydrogen_bonds_accepted": 0, "angle_from_the_leaving_atom": 94}, {"atoms": "Si2–O13", "group": "OH₂", "length_ang": 1.982, "bond_order": 0.34, "charge": -0.67, "hydrogen_bonds_accepted": 0, "angle_from_the_leaving_atom": 85}]}, {"point": "saddle 4", "what": "Between the two ends of its descents, Si2–O6 breaks.", "unstable_mode_per_cm": "143i", "that_mode_mostly_changes": ["Si2–O6"], "free_energy_at_25_C_kJ_per_mol": {"ωB97M-V": -18.4, "PBE0-D3(BJ)": -12.2, "r²SCAN-D4": -20.4, "LC-ωPBE-D3(BJ)": -20.2, "ωB97M-V in C-PCM": -17.8}, "energy_without_thermal_terms_by_ωB97M-V_kJ_per_mol": -87.5, "centre": "Si2", "centre's_charge": 1.95, "centre's_neighbours": [{"atoms": "Si2–O6", "group": "OH(Si), which leaves", "length_ang": 2.245, "bond_order": 0.22, "charge": -0.89, "hydrogen_bonds_accepted": 0}, {"atoms": "Si2–F1", "group": "F", "length_ang": 1.629, "bond_order": 0.59, "charge": -0.6, "hydrogen_bonds_accepted": 0, "angle_from_the_leaving_atom": 172}, {"atoms": "Si2–F3", "group": "F", "length_ang": 1.637, "bond_order": 0.58, "charge": -0.6, "hydrogen_bonds_accepted": 0, "angle_from_the_leaving_atom": 85}, {"atoms": "Si2–O4", "group": "O(Si)", "length_ang": 1.702, "bond_order": 0.61, "charge": -1.03, "hydrogen_bonds_accepted": 1, "angle_from_the_leaving_atom": 74}, {"atoms": "Si2–O9", "group": "O(P)", "length_ang": 1.708, "bond_order": 0.58, "charge": -0.96, "hydrogen_bonds_accepted": 0, "angle_from_the_leaving_atom": 90}, {"atoms": "Si2–O13", "group": "OH₂", "length_ang": 1.951, "bond_order": 0.36, "charge": -0.66, "hydrogen_bonds_accepted": 0, "angle_from_the_leaving_atom": 83}]}, {"point": "the products' complex", "molecules": "Si₂H₅PO₆F₂ + 3 H₂O", "free_energy_at_25_C_kJ_per_mol": {"ωB97M-V": -95.2, "PBE0-D3(BJ)": -101.4, "r²SCAN-D4": -105.5, "LC-ωPBE-D3(BJ)": -99.5, "ωB97M-V in C-PCM": -98.9}, "energy_without_thermal_terms_by_ωB97M-V_kJ_per_mol": -151.9, "centre": "Si2", "centre's_charge": 2.09, "centre's_neighbours": [{"atoms": "Si2–O6", "group": "OH(Si), which leaves", "length_ang": 3.706, "bond_order": 0, "charge": -0.9, "hydrogen_bonds_accepted": 1}, {"atoms": "Si2–F1", "group": "F", "length_ang": 1.59, "bond_order": 0.65, "charge": -0.57, "hydrogen_bonds_accepted": 0}, {"atoms": "Si2–F3", "group": "F", "length_ang": 1.589, "bond_order": 0.66, "charge": -0.57, "hydrogen_bonds_accepted": 0}, {"atoms": "Si2–O4", "group": "O(Si)", "length_ang": 1.587, "bond_order": 0.8, "charge": -1.02, "hydrogen_bonds_accepted": 0}, {"atoms": "Si2–O11", "group": "O(P)", "length_ang": 1.614, "bond_order": 0.72, "charge": -0.98, "hydrogen_bonds_accepted": 0}]}], "another_path": {"mechanism": "associative: the centre takes a new group, and the bond breaks afterwards", "points": ["the reactants' complex", {"point": "held point 2", "what": "No lower saddle was found for this part, in which Si2–O9 forms and H18 moves from O9 to O12. In its place this is the structure relaxed with Si2–O9 held apart, from which DFT falls to the bonded side when it's let go.", "force_left_on_that_bond_eV_per_ang": 0.02, "free_energy_at_25_C_kJ_per_mol": {"ωB97M-V": 34.2, "PBE0-D3(BJ)": 30.9, "r²SCAN-D4": 29.7, "LC-ωPBE-D3(BJ)": 35.8, "ωB97M-V in C-PCM": 39.3}, "energy_without_thermal_terms_by_ωB97M-V_kJ_per_mol": -30.0, "centre": "Si2", "centre's_charge": 2.06, "centre's_neighbours": [{"atoms": "Si2–O6", "group": "O(Si), which leaves", "length_ang": 1.654, "bond_order": 0.7, "charge": -1.01, "hydrogen_bonds_accepted": 2}, {"atoms": "Si2–F1", "group": "F", "length_ang": 1.577, "bond_order": 0.69, "charge": -0.55, "hydrogen_bonds_accepted": 0, "angle_from_the_leaving_atom": 115}, {"atoms": "Si2–F3", "group": "F", "length_ang": 1.577, "bond_order": 0.68, "charge": -0.55, "hydrogen_bonds_accepted": 0, "angle_from_the_leaving_atom": 116}, {"atoms": "Si2–O4", "group": "O(Si)", "length_ang": 1.643, "bond_order": 0.73, "charge": -1.03, "hydrogen_bonds_accepted": 0, "angle_from_the_leaving_atom": 91}, {"atoms": "Si2–O9", "group": "OH(P)", "length_ang": 3.369, "bond_order": 0, "charge": -0.89, "hydrogen_bonds_accepted": 0, "angle_from_the_leaving_atom": 78}]}, {"point": "intermediate 5", "what": "an adduct", "molecules": "Si₂H₄PO₆F₂⁻ + H₃O⁺ + 2 H₂O", "free_energy_at_25_C_kJ_per_mol": {"ωB97M-V": -29.6, "PBE0-D3(BJ)": -34.1, "r²SCAN-D4": -40.2, "LC-ωPBE-D3(BJ)": -34.8, "ωB97M-V in C-PCM": -22.9}, "energy_without_thermal_terms_by_ωB97M-V_kJ_per_mol": -97.8, "centre": "Si2", "centre's_charge": 1.97, "centre's_neighbours": [{"atoms": "Si2–O6", "group": "O(Si), which leaves", "length_ang": 1.687, "bond_order": 0.68, "charge": -1.03, "hydrogen_bonds_accepted": 0}, {"atoms": "Si2–F1", "group": "F", "length_ang": 1.674, "bond_order": 0.54, "charge": -0.61, "hydrogen_bonds_accepted": 1, "angle_from_the_leaving_atom": 93}, {"atoms": "Si2–F3", "group": "F", "length_ang": 1.619, "bond_order": 0.62, "charge": -0.58, "hydrogen_bonds_accepted": 0, "angle_from_the_leaving_atom": 125}, {"atoms": "Si2–O4", "group": "O(Si)", "length_ang": 1.875, "bond_order": 0.45, "charge": -0.98, "hydrogen_bonds_accepted": 1, "angle_from_the_leaving_atom": 81}, {"atoms": "Si2–O7", "group": "O(P)", "length_ang": 1.667, "bond_order": 0.63, "charge": -0.97, "hydrogen_bonds_accepted": 0, "angle_from_the_leaving_atom": 122}]}, {"point": "saddle 5", "what": "Between the two ends of its descents, Si2–O6 breaks and H17 moves from O7 to O6.", "unstable_mode_per_cm": "142i", "that_mode_mostly_changes": ["Si2–O6"], "free_energy_at_25_C_kJ_per_mol": {"ωB97M-V": -21.9, "PBE0-D3(BJ)": -27.8, "r²SCAN-D4": -32.1, "LC-ωPBE-D3(BJ)": -26.8, "ωB97M-V in C-PCM": -14.1}, "energy_without_thermal_terms_by_ωB97M-V_kJ_per_mol": -86.3, "centre": "Si2", "centre's_charge": 1.99, "centre's_neighbours": [{"atoms": "Si2–O6", "group": "O(Si), which leaves", "length_ang": 2.077, "bond_order": 0.32, "charge": -0.98, "hydrogen_bonds_accepted": 2}, {"atoms": "Si2–F1", "group": "F", "length_ang": 1.638, "bond_order": 0.58, "charge": -0.61, "hydrogen_bonds_accepted": 0, "angle_from_the_leaving_atom": 174}, {"atoms": "Si2–F3", "group": "F", "length_ang": 1.615, "bond_order": 0.62, "charge": -0.58, "hydrogen_bonds_accepted": 0, "angle_from_the_leaving_atom": 87}, {"atoms": "Si2–O4", "group": "O(Si)", "length_ang": 1.659, "bond_order": 0.72, "charge": -1.03, "hydrogen_bonds_accepted": 0, "angle_from_the_leaving_atom": 78}, {"atoms": "Si2–O10", "group": "O(P)", "length_ang": 1.651, "bond_order": 0.67, "charge": -0.97, "hydrogen_bonds_accepted": 0, "angle_from_the_leaving_atom": 89}], "other_changing_bonds": [{"atoms": "O6–H17", "length_ang": 1.568, "bond_order": 0.15}]}, "the products' complex"], "barrier_at_25_C_kJ_per_mol": {"ωB97M-V": 34.2, "PBE0-D3(BJ)": 30.9, "r²SCAN-D4": 29.7, "LC-ωPBE-D3(BJ)": 35.8, "ωB97M-V in C-PCM": 39.3}}, "net_reaction": {"about": "That bond's reaction with the neutral reagent, between separate molecules in the continuum with no explicit water, each at 1 mol/L but for water, which is pure. Against eight measured equilibria, ωB97M-V's net reactions are 28 kJ/mol (109%) too favourable for the four in which HF replaces a borate's OH, and 6 (47%) off on average for the rest.", "smiles": "F[Si]1(F)O[SiH2]O1 + O=P(O)(O)O >> O=P(O)(O)O[Si](F)(F)O[SiH2]O", "free_energy_at_25_C_kJ_per_mol": {"ωB97M-V": -92.2, "PBE0-D3(BJ)": -95.2, "r²SCAN-D4": -97.5, "LC-ωPBE-D3(BJ)": -95.1, "CCSD(T)": -95.0, "ωB97M-V in C-PCM": -93.4}, "energy_without_thermal_terms_by_ωB97M-V_kJ_per_mol": -142.3}, "starts_in_the_search": 7609, "series": ["SiF₂ in a ring of O and SiH₂, in which what changes is the ring's size", "SiF₂–O in the ring SiF₂O(SiH₂O) with each etchant"], "structures_ang": {"the separate cluster": ["F 1.826 1.607 -0.235", "Si 0.409 0.951 -0.480", "F -0.317 1.888 -1.526", "O -0.450 0.629 0.884", "Si -0.450 -1.043 0.526", "O 0.440 -0.643 -0.879", "H 0.331 -1.830 1.488", "H -1.790 -1.560 0.222"], "the reactants' complex": ["F -1.287 -0.535 -2.199", "Si 0.242 -0.859 -1.965", "F 1.104 0.360 -2.484", "O 0.644 -2.238 -2.801", "Si 1.128 -3.037 -1.392", "O 0.713 -1.600 -0.561", "O 0.171 -0.451 1.808", "P -0.764 0.701 1.252", "O -0.230 1.017 -0.198", "O -2.195 0.108 1.045", "O -0.789 1.857 2.177", "O 1.639 2.709 -0.347", "O 1.151 3.780 2.076", "O -2.446 -2.289 0.103", "H 2.569 -3.314 -1.339", "H 0.264 -4.167 -1.030", "H 0.482 -1.048 1.081", "H 2.512 2.286 -0.349", "H -2.285 -0.834 0.668", "H 0.562 1.697 -0.258", "H 1.575 3.193 0.521", "H 0.737 4.656 2.053", "H 0.407 3.141 2.193", "H -2.921 -2.287 -0.744", "H -2.983 -2.847 0.689"], "held point 1": ["F -0.897 1.250 -2.205", "Si 0.656 1.432 -2.010", "F 0.911 2.991 -1.983", "O 1.574 0.614 -3.101", "Si 2.357 -0.268 -1.872", "O 1.370 0.610 -0.771", "O -1.074 -1.164 2.447", "P 0.486 -1.208 2.228", "O 0.784 -2.113 0.978", "O 0.924 0.264 1.830", "O 1.173 -1.684 3.444", "O -0.766 -1.693 -1.050", "O -0.976 2.329 0.795", "O -2.318 0.010 0.463", "H 3.773 0.090 -1.728", "H 2.066 -1.702 -1.909", "H -1.612 -0.732 1.707", "H 0.181 -1.983 0.163", "H 1.097 0.407 0.860", "H -1.433 -1.091 -0.643", "H -1.260 -2.484 -1.315", "H -1.400 3.111 1.181", "H -0.373 1.999 1.484", "H -1.957 0.933 0.525", "H -3.284 0.082 0.483"], "intermediate 1": ["F -2.177 2.026 -1.727", "Si -2.113 0.575 -1.002", "F -2.301 -0.706 -1.977", "O -3.792 0.613 -0.476", "Si -3.407 0.472 1.121", "O -1.779 0.414 0.660", "O 3.108 0.072 -0.535", "P 2.406 -1.314 -0.282", "O 2.199 -1.510 1.244", "O 3.545 -2.363 -0.589", "O 1.166 -1.497 -1.093", "O 1.450 2.170 -0.384", "O -0.344 0.536 -1.408", "O -0.137 -1.197 2.132", "H -3.716 1.654 1.947", "H -3.848 -0.779 1.767", "H 2.517 0.879 -0.475", "H 1.225 -1.390 1.595", "H 3.862 -2.378 -1.510", "H 1.704 2.960 -0.889", "H 1.284 2.479 0.523", "H 0.194 -0.327 -1.301", "H 0.241 1.257 -1.032", "H -0.615 -2.042 2.146", "H -0.673 -0.605 1.548"], "saddle 1": ["F 0.859 -0.021 2.237", "Si -0.715 -0.423 2.049", "F -1.604 0.008 3.341", "O -1.153 -1.198 0.583", "Si -0.907 -2.766 1.171", "O -0.514 -2.078 2.615", "O 0.208 0.659 -2.392", "P 0.928 1.739 -1.617", "O 2.395 1.287 -1.278", "O 1.148 3.044 -2.496", "O 0.194 2.250 -0.390", "O 2.673 -0.849 0.168", "O -1.922 -0.256 -1.657", "O -1.109 1.136 1.293", "H 0.200 -3.452 0.479", "H -2.144 -3.568 1.169", "H -0.985 0.198 -2.015", "H 2.483 0.429 -0.741", "H 1.604 2.898 -3.343", "H 2.162 -0.685 0.981", "H 2.274 -1.641 -0.227", "H -2.583 0.448 -1.534", "H -1.693 -0.631 -0.734", "H -1.339 1.850 1.909", "H -0.459 1.622 0.431"], "intermediate 2": ["F 1.021 -1.408 1.492", "Si -0.335 -0.690 2.081", "F 0.405 -0.368 3.539", "O -1.247 -1.178 0.541", "Si -2.389 -2.018 1.405", "O -1.567 -1.602 2.797", "O 0.442 0.765 -2.484", "P 0.405 1.955 -1.581", "O 1.704 2.108 -0.727", "O 0.227 3.316 -2.363", "O -0.832 2.010 -0.633", "O 2.925 -0.049 -0.086", "O -0.219 -1.533 -1.658", "O -0.506 0.917 1.672", "H -2.400 -3.470 1.138", "H -3.744 -1.439 1.341", "H 0.046 -0.604 -2.024", "H 2.193 1.236 -0.489", "H 0.813 3.432 -3.131", "H 2.317 -0.605 0.437", "H 3.143 -0.578 -0.870", "H -0.873 -1.919 -2.267", "H -0.693 -1.387 -0.693", "H -0.115 1.552 2.292", "H -0.723 1.554 0.270"], "saddle 2": ["F -2.521 2.015 -0.999", "Si -1.933 0.473 -0.931", "F -2.868 0.139 0.375", "O -2.700 -0.202 -2.287", "Si -1.939 -1.686 -2.159", "O -1.114 -1.112 -0.831", "O 0.107 -1.444 1.369", "P 0.099 -0.050 2.092", "O 1.541 0.195 2.651", "O -0.652 -0.257 3.476", "O -0.451 1.030 1.237", "O 3.215 1.051 0.811", "O -0.399 1.128 -1.513", "O 1.757 -0.023 -1.248", "H -1.069 -1.998 -3.308", "H -2.861 -2.798 -1.858", "H -0.368 -1.428 0.463", "H 2.210 0.523 1.973", "H -1.601 -0.456 3.392", "H 2.301 0.377 -0.525", "H 3.294 2.019 0.791", "H -0.285 2.093 -1.523", "H 4.125 0.717 0.879", "H 0.552 0.623 -1.372", "H 1.561 -0.928 -0.955"], "intermediate 3": ["F 1.010 1.234 2.063", "Si 0.126 1.099 0.664", "F 0.920 2.345 -0.097", "O -1.056 0.005 1.402", "Si -2.135 0.028 0.144", "O -1.084 1.012 -0.696", "O 3.008 -1.651 -0.751", "P 1.475 -1.273 -0.934", "O 1.204 -0.116 0.032", "O 0.617 -2.503 -0.485", "O 1.274 -0.985 -2.384", "O -0.306 0.875 -3.020", "O -1.037 2.584 1.417", "O -0.089 -2.454 1.983", "H -2.346 -1.286 -0.493", "H -3.422 0.675 0.466", "H 3.266 -1.900 0.154", "H 0.658 -2.422 2.602", "H -0.703 1.019 -2.027", "H 0.391 0.122 -2.866", "H 0.174 1.681 -3.281", "H -0.679 3.476 1.270", "H -1.209 2.513 2.372", "H -0.445 -1.529 1.948", "H 0.387 -2.551 0.515"], "saddle 3": ["F 0.995 1.221 2.131", "Si 0.160 1.122 0.704", "F 0.967 2.378 -0.018", "O -1.055 0.022 1.355", "Si -2.092 0.041 0.065", "O -1.020 1.058 -0.725", "O 3.083 -1.582 -0.681", "P 1.548 -1.228 -0.900", "O 1.242 -0.077 0.068", "O 0.701 -2.470 -0.462", "O 1.369 -0.940 -2.349", "O -0.161 1.044 -2.972", "O -1.024 2.579 1.421", "O -0.078 -2.431 1.989", "H -2.253 -1.261 -0.608", "H -3.392 0.675 0.345", "H 3.328 -1.815 0.231", "H 0.649 -2.388 2.630", "H -0.648 1.095 -1.897", "H 0.465 0.251 -2.869", "H -0.839 0.794 -3.624", "H -0.651 3.474 1.343", "H -1.288 2.469 2.351", "H -0.448 -1.514 1.943", "H 0.444 -2.519 0.530"], "intermediate 4": ["F 1.145 1.281 2.027", "Si 0.222 1.143 0.670", "F 0.933 2.384 -0.157", "O -0.948 0.052 1.380", "Si -2.075 -0.026 0.177", "O -1.101 1.021 -0.722", "O 3.057 -1.591 -0.766", "P 1.513 -1.253 -0.957", "O 1.245 -0.050 -0.038", "O 0.684 -2.467 -0.413", "O 1.273 -1.047 -2.407", "O -0.426 0.884 -3.111", "O -0.940 2.578 1.391", "O 0.210 -2.317 2.120", "H -2.216 -1.346 -0.458", "H -3.370 0.580 0.524", "H 3.336 -1.745 0.154", "H -0.433 -2.964 2.451", "H -0.861 1.023 -1.753", "H 0.268 0.182 -2.978", "H 0.047 1.677 -3.407", "H -0.589 3.482 1.303", "H -1.216 2.470 2.318", "H -0.279 -1.463 2.056", "H 0.523 -2.490 0.596"], "saddle 4": ["F 1.242 1.114 2.068", "Si 0.291 1.145 0.745", "F 0.923 2.435 -0.040", "O -0.930 0.063 1.232", "Si -2.087 0.057 0.043", "O -1.272 1.189 -0.865", "O 3.047 -1.537 -0.746", "P 1.499 -1.249 -0.968", "O 1.207 0.048 -0.190", "O 0.689 -2.422 -0.323", "O 1.253 -1.173 -2.428", "O -0.426 0.770 -3.257", "O -0.837 2.513 1.557", "O 0.214 -2.251 2.205", "H -2.212 -1.244 -0.636", "H -3.379 0.562 0.535", "H 3.333 -1.592 0.184", "H -0.389 -2.936 2.533", "H -0.976 1.062 -1.834", "H 0.243 0.068 -3.048", "H 0.082 1.522 -3.600", "H -0.472 3.414 1.624", "H -1.258 2.299 2.409", "H -0.332 -1.439 2.110", "H 0.547 -2.417 0.689"], "the products' complex": ["F -0.602 -2.132 1.478", "Si 0.724 -1.538 0.830", "F 1.688 -2.781 0.608", "O 1.404 -0.494 1.812", "Si 1.751 1.062 2.283", "O 0.935 2.125 1.344", "O -1.148 -1.504 -2.519", "P -0.730 -0.324 -1.598", "O -0.179 0.818 -2.360", "O -1.958 -0.019 -0.692", "O 0.390 -0.916 -0.621", "O -1.601 -3.762 -1.384", "O 1.677 2.401 -1.142", "O -1.767 1.890 0.960", "H 3.211 1.226 2.150", "H 1.268 1.217 3.665", "H -1.343 -2.400 -2.062", "H 1.240 2.278 0.391", "H -1.883 0.787 -0.040", "H -0.767 -4.229 -1.214", "H -2.004 -3.644 -0.508", "H 1.011 1.866 -1.641", "H 1.595 3.304 -1.484", "H -0.805 2.042 1.134", "H -2.106 2.728 0.610"], "held point 2": ["F 0.359 -2.704 -1.186", "Si 1.532 -1.676 -1.420", "F 2.636 -1.995 -0.340", "O 2.109 -1.617 -2.958", "Si 1.673 0.020 -3.121", "O 1.063 -0.093 -1.517", "O -1.825 -1.411 1.031", "P -0.880 -1.235 2.283", "O 0.583 -1.022 1.746", "O -0.982 -2.406 3.176", "O -1.307 0.095 3.019", "O 1.313 1.348 1.031", "O -1.608 0.515 -0.759", "O -1.317 2.165 1.391", "H 0.606 0.240 -4.104", "H 2.831 0.917 -3.216", "H -1.772 -0.695 0.325", "H 0.869 -0.070 1.504", "H -0.702 0.414 -1.117", "H 0.492 1.868 1.175", "H 1.347 1.204 0.068", "H -1.599 1.762 0.536", "H -2.206 0.496 -1.523", "H -1.353 0.925 2.448", "H -1.860 2.956 1.530"], "intermediate 5": ["F 1.570 -1.670 -0.988", "Si 0.833 -1.233 0.450", "F 2.074 -1.789 1.328", "O -0.131 -0.897 2.022", "Si -1.421 -1.800 1.501", "O -0.567 -2.104 0.092", "O 0.978 0.392 0.109", "P 0.155 1.708 -0.090", "O 0.236 2.620 1.081", "O 0.775 2.358 -1.377", "O -1.325 1.297 -0.375", "O 0.137 1.203 3.253", "O 1.051 0.294 -3.029", "O -1.563 -0.394 -2.290", "H -2.659 -1.034 1.278", "H -1.660 -3.022 2.291", "H -1.478 0.648 -1.160", "H 0.205 1.864 2.477", "H 0.936 1.681 -2.105", "H 0.018 0.225 2.775", "H 0.987 1.217 3.729", "H 1.511 0.316 -3.883", "H 1.485 -0.404 -2.501", "H -0.710 -0.233 -2.754", "H -1.437 -1.245 -1.833"], "saddle 5": ["F -1.255 0.914 3.052", "Si -0.743 0.020 1.779", "F 0.488 0.992 1.394", "O -0.468 -1.376 2.631", "Si 0.132 -2.418 1.462", "O -0.035 -1.259 0.304", "O -2.025 -1.036 -1.270", "P -2.757 0.159 -0.562", "O -4.221 0.011 -0.491", "O -2.098 0.268 0.869", "O -2.374 1.480 -1.321", "O 3.360 0.766 0.398", "O 1.623 -0.185 -1.249", "O 0.162 1.867 -2.040", "H 1.528 -2.806 1.737", "H -0.743 -3.591 1.277", "H -1.169 -1.278 -0.779", "H -1.411 1.605 -1.571", "H 2.361 0.181 -0.642", "H 2.829 0.913 1.199", "H 4.049 0.136 0.664", "H 1.110 0.608 -1.601", "H 0.962 -0.684 -0.615", "H 0.493 2.683 -1.628", "H 0.203 2.030 -2.998"]}, "run_times": ["search by a learned potential (OrbMol-v2) plus a model of solvation (25 atoms): 655 s on 32 vCPUs (Intel Xeon).", "convergence of saddles, with the descents to their ends, by B3LYP-D4 in C-PCM water, in PySCF, 7 runs (25 atoms): 338 to 994 s each on 16 vCPUs (AMD EPYC, Intel Xeon).", "relaxation of the lowest candidates by B3LYP-D4 in C-PCM water, in PySCF, 9 runs (25 atoms): 244 to 1,331 s each on 16 vCPUs (AMD EPYC, Intel Xeon).", "vibrations by B3LYP-D4 in C-PCM water, in PySCF, 16 runs (25 atoms): 372 to 723 s each on 32 vCPUs (AMD EPYC, Intel Xeon).", "def2-TZVPD single points in PySCF, in four functionals in SMD water, and in ωB97M-V also in C-PCM and a vacuum, 16 runs (25 atoms): 552 to 939 s each on 8 vCPUs (AMD EPYC, Intel Xeon).", "search by a learned potential (OrbMol-v2) plus a model of solvation, 6 runs (16 to 25 atoms): 173 to 1,086 s each on 16 vCPUs (AMD EPYC, Intel Xeon).", "relaxed scan of a bond by B3LYP-D4 in C-PCM water, in PySCF (25 atoms): 393 s on 16 vCPUs (Intel Xeon).", "search by a learned potential (OrbMol-v2) plus a model of solvation, 2 runs (8 atoms): 17 to 161 s each on 4 vCPUs (AMD EPYC).", "relaxation of the lowest candidates by B3LYP-D4 in C-PCM water, in PySCF, 4 runs (8 to 17 atoms): 22 to 276 s each on 4 vCPUs (AMD EPYC, Intel Xeon).", "vibrations by B3LYP-D4 in C-PCM water, in PySCF, 2 runs (8 atoms): 79 to 108 s each on 4 vCPUs (AMD EPYC).", "vibrations by B3LYP-D4 in C-PCM water, in PySCF, 3 runs (16 to 17 atoms): 198 to 213 s each on 16 vCPUs (AMD EPYC).", "def2-TZVPD single points in PySCF, in four functionals in SMD water, and in ωB97M-V also in C-PCM and a vacuum, 5 runs (8 to 17 atoms): 89 to 412 s each on 4 vCPUs (AMD EPYC, Intel Xeon).", "relaxation of the lowest candidates by B3LYP-D4 in C-PCM water, in PySCF (16 atoms): 280 s on 8 vCPUs (AMD EPYC)."]}